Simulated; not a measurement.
{"formula": "Na2LaNdSe4", "space_group": "P2/m", "property": "relaxed structure and formation energy", "method": {"name": "r²SCAN+rVV10", "program": "our DFT code"}, "notes": ["A learned potential took the relaxation's first steps, and DFT finished it. No distortion of lower symmetry was looked for, except any that an order of spins or orbitals brings, so the crystal may be unstable against one.", "The hull is built from a list of measured and predicted phases of these elements, in the same method. Most of those were relaxed by a learned potential and then loosely by DFT, which in a few left the potential's cell as it was.", "A label such as Na1 counts that element's sites, in the structure's order.", "The formation energy is relative to bcc Na, double hcp La, double hcp Nd and trigonal Se.", "Our list of phases has no other structure of this formula, so none was compared.", "Nd is calculated as trivalent, with its 4f electrons held in the core, so their moment and levels are left out. Its PAW file is pslibrary's, regenerated with an added f projector that was set by agreement with VASP.", "Holding 4f in the core leaves false steps in formation energy from one lanthanide to the next. The energy above the hull mostly cancels these steps. A frozen 4f shell overstates the lanthanides' contraction. In our r²SCAN tests against measured cells, insulators' volumes were typically 2% too large with Pr or Nd and 1 to 2% too small with Dy to Tm, against 0.5% too large with Y, La or Lu.", "The gap in r²SCAN+rVV10 is usually too narrow, but the 4f levels that are left out, above all Pr's and Tb's, can really lie inside a wide gap, and make the real one narrower still."], "values": {"formation_energy_eV_per_atom": -1.985, "energy_above_hull_meV_per_atom": 1, "band_gap_eV": 2.23, "gap_is_direct": false, "least_direct_gap_eV": 2.27, "density_g_per_cm3": 4.88, "volume_Å3_per_atom": 27.45, "magnetic_order_without_4f_moments": "none", "dimensions_of_bonding": 3, "is_polar": false, "nearest_neighbours_Å": {"Nd–Se": 2.96, "La–Se": 3.0, "Na–Se": 3.03}, "neighbours": {"Na1": "6 Se (4 at 3.06 and 2 at 3.07 Å) [NaSe₆ octahedron]", "Na2": "6 Se (2 at 3.03 and 4 at 3.04 Å) [NaSe₆ octahedron]", "La": "6 Se at 3.00 Å [LaSe₆ octahedron]", "Nd": "6 Se (2 at 2.96 and 4 at 2.97 Å) [NdSe₆ octahedron]", "Se1": "1 Nd at 2.96 Å, 2 La at 3.00 Å and 3 Na (2 at 3.04 and 1 at 3.07 Å)", "Se2": "2 Nd at 2.97 Å, 1 La at 3.00 Å and 3 Na (1 at 3.03 and 2 at 3.06 Å)"}, "lowest_mixture_of_other_formulas": [{"formula": "NaLaSe2", "space_group": "R-3m", "share_of_atoms": 0.5, "formation_energy_eV_per_atom": -2.013, "structure_is_from": "the Materials Project"}, {"formula": "NaNdSe2", "space_group": "R-3m", "share_of_atoms": 0.5, "formation_energy_eV_per_atom": -1.959, "structure_is_from": "the Materials Project"}], "energy_above_that_mixture_meV_per_atom": 1}, "structure": {"cell": {"a": 7.295, "b": 4.298, "c": 7.447, "beta": 109.89}, "sites": [["Na", "1a", 0, 0, 0], ["Na", "1f", 0, 0.5, 0.5], ["La", "1e", 0.5, 0.5, 0], ["Nd", "1g", 0.5, 0, 0.5], ["Se", "2m", 0.258, 0, 0.7488], ["Se", "2n", 0.2593, 0.5, 0.2567]], "relaxed_in": "r²SCAN+rVV10", "before_relaxation": {"source": "a calculated one from the Alexandria database", "space_group": "P2/m", "cell": {"a": 7.419, "b": 4.335, "c": 7.51, "beta": 109.7}, "sites": [["Na", "1a", 0, 0, 0], ["Na", "1f", 0, 0.5, 0.5], ["La", "1e", 0.5, 0.5, 0], ["Nd", "1g", 0.5, 0, 0.5], ["Se", "2m", 0.2627, 0, 0.7509], ["Se", "2n", 0.2636, 0.5, 0.2578]]}}, "notes_on_the_results": {"notes": ["Through its 6 Se, Na1 shares edges with 6 Na, 4 La and 2 Nd, and corners with 6 Nd. Through its 6 Se, Na2 shares edges with 6 Na, 2 La and 4 Nd, and corners with 6 La. Through its 6 Se, La shares edges with 6 Na, 2 La and 4 Nd, and corners with 6 Na. Through its 6 Se, Nd shares edges with 6 Na, 4 La and 2 Nd, and corners with 6 Na.", "No moments survive from a start with parallel spins.", "The band gap is indirect, from a point near k = (0, 0.12, 0) to the zone-boundary point k = (0.5, 0.5, −0.5). The least direct gap lies at Γ. Here k is in the reciprocal axes of the conventional cell."], "on_the_method": {"known_error": "On compounds with a large volume per atom in our tests, it missed measured formation enthalpies by 0.06 eV per atom and volumes by 1.7% on average. Its competing phases and elements may have used any of our builds. Put on one zero, their energies agreed within 0.13 meV per atom in nine of ten, but about one magnetic run in fifty ended in another state."}}, "run_times": {"relaxation_and_ground_state": ["The learned potential PET-OMat, first guess at the structure, which DFT may not use (8 atoms): 7 s on 4 vCPUs (AMD EPYC).", "Our DFT code, r²SCAN+rVV10 single point, 2 runs (8 atoms): 19 s (48 k-points, spin-polarised) and 19 s (168 k-points) on 4 vCPUs (Intel Xeon).", "Our DFT code, r²SCAN+rVV10 relaxation (8 atoms, 48 k-points, 6 steps): 26 s on 4 vCPUs (Intel Xeon).", "Our DFT code, r²SCAN+rVV10 single point with band energies (8 atoms, 48 k-points, bands at 109 k-points): 10 s on 16 vCPUs (Intel Xeon).", "Our DFT code, r²SCAN+rVV10 single point with band energies (8 atoms, 48 k-points, bands at 30 k-points): 25 s on 4 vCPUs (Intel Xeon).", "Together these used 9.1 vCPU-minutes."]}}